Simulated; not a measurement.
{"series": "Ru through openings in monolayer 1T-TiS₂", "what_changes": "the opening", "about": "These values are gathered from the members' own records, and the series may have further members that aren't given here. A pair of members is compared in the methods that have both. The methods disagree on it if two put it in opposite orders, each by more than any stated margin, and it's otherwise too close to tell if one is within that margin. Signs are counted likewise. A percentage is null where the mean size is within the margin. Agreement between methods doesn't show that they're right.", "quantities": [{"quantity": "the barrier for one neutral atom to pass through, from where it lands on the upper face (0 where it falls into the opening; a low one can hide a deep trap, as it leaves out the energy to get away), in eV", "methods_and_checks": ["Plane-wave PAW DFT in our DFT code, on a neutral, free-standing sheet. r²SCAN+rVV10 (in TaS₂ and NbS₂, rev-vdW-DF2) relaxed the minima and paths, which the learned potential PET-MAD-S 1.6 proposed, and the other functionals are single points at its structures. The barriers are unchecked, as we found no measured one for a metal's passage through a known opening. Against related measurements, mostly on supported sheets or bulk crystals, r²SCAN+rVV10 missed two of our marks. Taking a top under the free atom's energy plus 0.3 eV as passable, it gave 4 of 5 reported outcomes (3 of them inferred with DFT's help), but not the only one that was blocked, Au at bilayer silica. For K on graphene it gave a binding 46% (0.46 eV) stronger, and a height just over 7% lower, than those on graphite, against marks of 25% and 7%. It met our marks on 6 bond lengths in graphene's holes (1.2% off on average; 4 are EXAFS fits of N-doped carbon powders) and on adatoms' sites and magnetism (5 of 6 right, but not Co's site). The search can miss a lower path or minimum. A second one, with other random starts and twice the effort, moved 5 of 58 random cases' barriers by over 0.1 eV: one down by 0.4 eV (53%), and four up by 8 to 14%. Another learned potential led DFT to a barrier over 0.1 eV lower in 2 of 27 (by 4 to 5%), and to such a deeper minimum in 1 of 28 (by 7% of its binding). Cells about twice as large moved 10 barriers by 0.05 eV on average (1.5% of their mean, but 45% of the smallest), and their binding energies by up to 7%, though the cases that depend most on the k-mesh weren't among them. In 4 cases VASP, on the same structures, differed by up to 0.02 eV in the barrier (at most 8%) and up to 0.13 eV in the binding energy (29% of that one)."], "members": [{"member": "no defect", "note": "In r²SCAN+rVV10 the cell's moment is 2 μB at the upper landing and 0 at the top, so the barrier assumes that the spin changes freely on the way.", "r²SCAN+rVV10": 1.63, "HSE06+rVV10": 1.64, "rev-vdW-DF2": 1.26, "RPBE": 1.33}, {"member": "one S vacancy in the upper face", "r²SCAN+rVV10": 1.16, "HSE06+rVV10": 1.13, "rev-vdW-DF2": 0.9, "RPBE": 1.11}]}, {"quantity": "the atom's binding energy in the deepest minimum that was found at the opening with the sheet's atoms in their places, from the free atom (positive where it binds), in eV", "methods_and_checks": ["Plane-wave PAW DFT in our DFT code, on a neutral, free-standing sheet. r²SCAN+rVV10 (in TaS₂ and NbS₂, rev-vdW-DF2) relaxed the minima and paths, which the learned potential PET-MAD-S 1.6 proposed, and the other functionals are single points at its structures. The barriers are unchecked, as we found no measured one for a metal's passage through a known opening. Against related measurements, mostly on supported sheets or bulk crystals, r²SCAN+rVV10 missed two of our marks. Taking a top under the free atom's energy plus 0.3 eV as passable, it gave 4 of 5 reported outcomes (3 of them inferred with DFT's help), but not the only one that was blocked, Au at bilayer silica. For K on graphene it gave a binding 46% (0.46 eV) stronger, and a height just over 7% lower, than those on graphite, against marks of 25% and 7%. It met our marks on 6 bond lengths in graphene's holes (1.2% off on average; 4 are EXAFS fits of N-doped carbon powders) and on adatoms' sites and magnetism (5 of 6 right, but not Co's site). The search can miss a lower path or minimum. A second one, with other random starts and twice the effort, moved 5 of 58 random cases' barriers by over 0.1 eV: one down by 0.4 eV (53%), and four up by 8 to 14%. Another learned potential led DFT to a barrier over 0.1 eV lower in 2 of 27 (by 4 to 5%), and to such a deeper minimum in 1 of 28 (by 7% of its binding). Cells about twice as large moved 10 barriers by 0.05 eV on average (1.5% of their mean, but 45% of the smallest), and their binding energies by up to 7%, though the cases that depend most on the k-mesh weren't among them. In 4 cases VASP, on the same structures, differed by up to 0.02 eV in the barrier (at most 8%) and up to 0.13 eV in the binding energy (29% of that one)."], "members": [{"member": "no defect", "r²SCAN+rVV10": 5.09, "HSE06+rVV10": 4.58, "rev-vdW-DF2": 5.76, "RPBE": 4.65}, {"member": "one S vacancy in the upper face", "note": "In r²SCAN+rVV10 a minimum with an atom of the sheet out of its place lies 0.05 eV deeper.", "r²SCAN+rVV10": 4.93, "HSE06+rVV10": 4.52, "rev-vdW-DF2": 5.58, "RPBE": 4.46}]}]}